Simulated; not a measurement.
{"formula": "Ti2MnIr2AuGa2", "space_group": "Pmm2", "property": "Bader charges", "method": {"name": "r²SCAN, with Bader's analysis of the density", "program": "our DFT code", "known_error": "In our tests on over 100 crystals, our DFT code's and VASP's mean charges of an element differed by 0.01 e in the median, and by about 0.3 e at most, in perchlorates, where our DFT code's match a calculation with all the electrons."}, "notes": ["Sites are numbered by element in the order of the structure's list, and are given only where an element's atoms differ by 0.05 e or more.", "A Bader charge is not an oxidation state: in a salt it's usually smaller, and in an alloy it also counts how the atoms share the space.", "Our own script averages the atoms' charges, and gives any maximum of the density on a bond between two like atoms of a non-metal or metalloid to those atoms.", "Electrons between the atoms, as in an electride, count as an atom's unless the density has a maximum there.", "The values leave out spin–orbit coupling.", "The remaining notes are on the crystal's structure and ground state.", "r²SCAN can give a metal moments that are too large, or that the real one lacks, and can choose the wrong order."], "values": {"mean_charges_e": {"Ti": 1.45, "Mn": 0.29, "Ir": -1.39, "Au": -0.81, "Ga": 0.21}, "charges_of_unlike_sites_e": {"Ti1": 1.5, "Ti2": 1.39, "Ir1": -1.06, "Ir2": -1.72, "Ga1": 0.13, "Ga2": 0.29}, "mean_basin_volumes_Å3": {"Ti": 9.5, "Mn": 12.3, "Ir": 20.9, "Au": 19.1, "Ga": 13.0}}, "structure": {"cell": {"a": 3.867, "b": 4.108, "c": 7.446}, "sites": [["Ti", "1a", 0, 0, 0], ["Ti", "1d", 0.5, 0.5, 0.492], ["Mn", "1b", 0, 0.5, 0.2498], ["Ir", "1b", 0, 0.5, 0.7698], ["Ir", "1c", 0.5, 0, 0.2302], ["Au", "1c", 0.5, 0, 0.7313], ["Ga", "1a", 0, 0, 0.4746], ["Ga", "1d", 0.5, 0.5, 0.0088]], "relaxed_in": "r²SCAN", "starting_structure": "a calculated one from the Open Quantum Materials Database"}, "ground_state": {"method": "r²SCAN", "program": "our DFT code", "energy_above_hull_meV_per_atom": 150, "magnetic_order": "antiferromagnetic"}, "notes_on_the_results": {"notes": ["The remaining notes are on the crystal's structure and ground state.", "The crystal's relaxation began in space group P-4m2 with 8 atoms in the primitive cell, and didn't keep that symmetry."]}, "run_times": {"this_property": ["Our DFT code, r²SCAN single point with Bader charges (16 atoms, 396 k-points, spin-polarised): 1.7 min on 16 vCPUs (AMD EPYC)."]}}